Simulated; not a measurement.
{"formula": "BaTeS3", "space_group": "Pnma", "property": "surface energy and band edges", "of": {"face": "(0 1 1)", "termination": "half a plane of Te, with S at 0.98 Å beneath it as cut"}, "method": {"name": "r²SCAN+rVV10 on a slab, with HSE06 for the band edges that are marked so", "program": "dft", "known_error": "In our tests on ten faces, ionisation energies were on average 0.4 eV off in HSE06 and 0.8 in r²SCAN, and up to 1.1 and 1.7 too low (MgO), and seven faces' affinities 0.3 and 0.4 eV off on average, and up to 0.9 and 1.2; the surface energy is untested."}, "notes": ["The cut leaves half of one plane on each side, and a face that ends in a whole plane can have very different values.", "The cut breaks 8.3 Ba–S (3.38 to 3.59 Å) and 4.1 Te–S (2.38 Å) bonds per nm², for the two new faces together.", "The slab is bare and stoichiometric. A learned potential (PET-OMat) chose its cut and starting positions, from which r²SCAN+rVV10 relaxed it, with its middle held. A reconstruction may have been missed.", "The values leave out spin–orbit coupling.", "The remaining notes are on the crystal's structure and ground state.", "The gap in r²SCAN+rVV10 is typically 20 to 30% too narrow, by our tests."], "structure": {"cell": {"a": 7.435, "b": 6.912, "c": 10.981}, "sites": [["Ba", "4c", 0.245, 0.25, 0.0869], ["Te", "4c", 0.4767, 0.25, 0.7552], ["S", "4c", 0.1309, 0.25, 0.5556], ["S", "8d", 0.1232, 0.514, 0.8416]], "relaxed_in": "r²SCAN+rVV10", "starting_structure": "a calculated one from the Materials Project", "slab": {"atoms": 60, "thickness_A": 17.5, "surface_cell": {"a": 7.43, "b": 12.98, "gamma": 90.0}}}, "values": {"surface_energy_J_per_m2": 0.43, "ionisation_energy_eV": 5.55, "electron_affinity_eV": 3.43, "ionisation_energy_hse06_eV": 5.87, "electron_affinity_hse06_eV": 3.2, "gap_at_face_eV": 2.12, "tensile_surface_stress_averaged_over_directions_N_per_m": 0.6, "outer_atoms_move_out_from_slab_middle_A": {"Te": -0.2}}, "ground_state": {"method": "r²SCAN+rVV10", "program": "dft", "energy_above_hull_meV_per_atom": 0, "magnetic_order": "none"}, "notes_on_the_results": {"notes": ["Relaxing forms new Te–S bonds of 2.38 Å in place of severed ones.", "Another cut of this face gives 0.36 J/m²."]}, "run_times": {"this_property": ["The learned potential PET-OMat, first guess at the structure, which DFT may not use (20 atoms): 8 s on 4 vCPUs (Intel Xeon).", "The learned potential PET-OMat, screening and relaxations of candidate slabs, 3 runs (at most 128 atoms): from 36 s (1 face) to 6.5 min (15 faces) on 16 vCPUs, summing to 8.8 min.", "r²SCAN+rVV10 relaxation in a fixed cell, 8 runs (cell with vacuum): from 15 s (20 atoms, 9 k-points, 6 steps) to 52 s (60 atoms, 6 k-points, 5 steps) on 16 vCPUs (AMD EPYC), summing to 4.3 min.", "r²SCAN+rVV10 single point, 8 runs (cell with vacuum): from 13 s (40 atoms, 4 k-points) to 31 s (60 atoms, 6 k-points) on 16 vCPUs (AMD EPYC), summing to 2.7 min.", "r²SCAN+rVV10 single point, 7 runs: from 14 s (20 atoms, 4 k-points, cell with vacuum) to 27 s (40 atoms, 2 k-points, cell with vacuum) on 4 vCPUs (AMD EPYC), summing to 2.4 min.", "r²SCAN+rVV10 single point with band energies, 4 runs (cell with vacuum): from 34 s (40 atoms, 9 k-points, bands at 16 k-points) to 80 s (60 atoms, 6 k-points, bands at 14 k-points) on 16 vCPUs (AMD EPYC), summing to 4.2 min.", "r²SCAN+rVV10 single point with band energies, 2 runs (20 atoms, bands at 1 k-point): 14 s (18 k-points) and 15 s (24 k-points) on 4 vCPUs (AMD EPYC).", "HSE06 single point with band energies (20 atoms, 24 k-points, bands at 3 k-points): 21 s on 32 vCPUs (AMD EPYC).", "HSE06 single point, 4 runs (cell with vacuum): from 22 s (20 atoms, 4 k-points) to 73 s (40 atoms, 4 k-points) on 16 vCPUs (AMD EPYC), summing to 3.1 min.", "Together these used 6.5 vCPU-hours.", "These runs were for 4 cuts of its faces together."]}}